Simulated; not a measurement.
{"formula": "BaMgSn3", "space_group": "I-4m2", "property": "Mössbauer parameters", "of": {"nucleus": "119Sn"}, "method": {"name": "r²SCAN", "program": "dft", "known_error": "In our tests its isomer shifts missed 27 measured ones by 0.12 mm/s on average, and its splittings were typically a quarter off, and too large for tin(II)."}, "notes": ["The parameters are for atoms at rest. Velocities are for the γ ray of 23.87 keV. The splitting has the sign of eQVzz, for the excited level's tabulated quadrupole moment Q of −132 mb (Stone, IAEA, INDC(NDS)-0833, 2021). A site's number counts its element's sites in the structure's order.", "The isomer shift is against CaSnO₃ or SnO₂, from the density at the nucleus by a straight line that is fitted to the measured shifts of 27 sites. How well it ranks similar crystals hasn't been tested.", "Spin–orbit coupling is left out, which can move the gradients at and beside Sn. In our tests it moved some heavy elements' by next to nothing, and Bi's in Bi₂Se₃ by over half.", "The remaining notes are on the crystal's structure and ground state.", "r²SCAN puts grey tin, the reference for Sn, about 0.1 eV per atom too far below white tin, the metal (against the real difference in Mehl et al., arXiv:2010.07168). So a metal's formation energy can be about 0.1 eV too high for each Sn atom, as our fit to measured intermetallics also finds, with a wide scatter. That changes its energy above the hull only where elemental Sn is a competing phase."], "values": {"sites": {"Sn1": {"isomer_shift_mm_per_s": 2.5, "quadrupole_splitting_mm_per_s": 0.16, "Vzz_1e21_V_per_m2": -1.91, "asymmetry": 0.0, "Vzz_axis": "along c"}, "Sn2": {"isomer_shift_mm_per_s": 2.32, "quadrupole_splitting_mm_per_s": 1.75, "Vzz_1e21_V_per_m2": -21.1, "asymmetry": 0.09, "Vzz_axis": "at right angles to c"}}, "mean_isomer_shift_mm_per_s": 2.38}, "structure": {"cell": {"a": 4.909, "c": 13.046}, "sites": [["Ba", "2a", 0, 0, 0], ["Mg", "2c", 0, 0.5, 0.25], ["Sn", "2d", 0, 0.5, 0.75], ["Sn", "4e", 0, 0, 0.3827]], "relaxed_in": "r²SCAN", "starting_structure": "a calculated one from the Alexandria database"}, "ground_state": {"method": "r²SCAN", "program": "dft", "energy_above_hull_meV_per_atom": 62, "magnetic_order": "none"}, "notes_on_the_results": {"notes": ["By Löwdin's projections, Sn1's valence shell holds 1.54 s and 2.73 p electrons, of which the p orbital along the axis of Vzz holds 0.88 electrons, and the two across it 0.92 each on average; Sn2's valence shell holds 1.54 s and 3.06 p electrons, of which the p orbital along the axis of Vzz holds 1.31 electrons, and the two across it 0.88 each on average. These counts move charge from anions to cations, so they compare only between sites with like neighbours, and to about 0.03 electron. In our tests such counts followed large changes of a gradient, but not always those of about 10%. In a few test crystals an s electron was worth about +3.6 mm/s of shift, and a p electron −0.4.", "The remaining notes are on the crystal's structure and ground state.", "The crystal's relaxation began in space group C2 with 5 atoms in the primitive cell, and ended within 0.03 Å of the higher symmetry of space group I-4m2."]}, "run_times": {"this_property": ["r²SCAN single point with electric field gradients, 2 runs (5 atoms): 20 s (1,350 k-points) and 25 s (2,640 k-points) on 16 vCPUs (AMD EPYC).", "r²SCAN single point (5 atoms, 576 k-points): 35 s on 4 vCPUs (AMD EPYC).", "Together these used 14 vCPU-minutes."]}}